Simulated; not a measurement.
{"formula": "ZrSb", "space_group": "Cmcm", "property": "magnetic moments under pressure", "method": {"name": "r²SCAN, from cells of slightly less and more volume with the shape and atoms relaxed, at 0 K", "program": "dft", "known_error": "In our tests of r²SCAN on three strongly magnetic metals, the net moment's fall with pressure was within 12% of the measured one in two of them, but three times too small in YFe₂, and in 29 crystals whose d ln m/d ln V was 1 or more, another meta-GGA found no magnetic order in half, and typically differed by a factor of two in the rest."}, "notes": ["The values leave out spin–orbit coupling."], "caution": "Some of these results are doubtful; see the notes after them.", "structure": {"cell": {"a": 3.857, "b": 10.485, "c": 14.111}, "sites": [["Zr", "4c", 0, 0.1233, 0.25], ["Zr", "8f", 0, 0.4285, 0.1077], ["Sb", "4c", 0, 0.8337, 0.25], ["Sb", "8f", 0, 0.1414, 0.0487]], "relaxed_in": "r²SCAN", "starting_structure": "a calculated one from the Materials Project"}, "values": {"log_moment_slope_with_log_volume": null, "hydrostatic_bulk_modulus_GPa": 92.7}, "ground_state": {"method": "r²SCAN", "program": "dft", "energy_above_hull_meV_per_atom": 0, "magnetic_order": "ferromagnetic", "kind_of_order_is_decided_in_this_method": false}, "notes_on_the_results": {"notes": ["With 2% less and more volume (steps of 0.02 in ln V), and the shape and atoms relaxed, in the same magnetic order, the pressure changes by +1.90 and −1.81 GPa, which is a bulk modulus of 92.7 GPa. Each 1% of volume changes a by 0.56%, b by 0.27% and c by 0.17%.", "The moments are lost when squeezed, so no slope is given. From the squeezed cell to the stretched one, the integral of the spin density's size is 0.000, 0.071 and 0.101 μB per atom.", "Its elastic constants didn't settle whether the structure is mechanically stable, and these results are for it with its symmetry kept.", "The remaining notes are on the crystal's structure and ground state.", "The magnetic order is undecided, since the lowest states are too close to rank with confidence. DFT often gives a metal weak moments that the real one lacks, so this one's may not be real."]}, "run_times": {"this_property": ["r²SCAN relaxation in a fixed cell, 10 runs (12 atoms, 300 k-points, spin-polarised): from 34 s (1 step) to 2.5 min (4 steps) on 16 vCPUs (AMD EPYC), summing to 13 min."]}}